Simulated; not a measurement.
{"formula": "GdScSb", "space_group": "P4/nmm", "property": "Bader charges", "method": {"name": "r²SCAN+rVV10, with Bader's analysis of the density", "program": "our DFT code", "known_error": "In our tests on over 100 crystals, our DFT code's and VASP's mean charges of an element differed by 0.01 e in the median, and by about 0.3 e at most, in perchlorates, where our DFT code's match a calculation with all the electrons."}, "notes": ["A Bader charge is not an oxidation state: in a salt it's usually smaller, and in an alloy it also counts how the atoms share the space.", "Our own script averages the atoms' charges, and gives any maximum of the density on a bond between two like atoms of a non-metal or metalloid to those atoms.", "Electrons between the atoms, as in an electride, count as an atom's unless the density has a maximum there.", "The values leave out spin–orbit coupling.", "The remaining notes are on the crystal's structure and ground state.", "r²SCAN+rVV10 can give a metal moments that are too large, or that the real one lacks, and can choose the wrong order."], "caution": "The crystal's structure or ground state is in some doubt; see the notes after the results.", "structure": {"origin_choice": 2, "cell": {"a": 4.328, "c": 8.3}, "sites": [["Gd", "2c", 0.25, 0.25, 0.3543], ["Sc", "2a", 0.75, 0.25, 0], ["Sb", "2c", 0.25, 0.25, 0.7441]], "relaxed_in": "r²SCAN+rVV10", "starting_structure": "a calculated one from the Open Quantum Materials Database"}, "values": {"mean_charges_e": {"Gd": 1.27, "Sc": 0.91, "Sb": -2.13}, "mean_basin_volumes_Å3": {"Gd": 21.7, "Sc": 16.2, "Sb": 39.4}, "electrons_outside_the_atoms_per_formula_unit": 0.05}, "ground_state": {"method": "r²SCAN+rVV10", "program": "our DFT code", "energy_above_hull_meV_per_atom": 0, "magnetic_order": "ferrimagnetic"}, "notes_on_the_results": {"notes": ["The density has maxima away from the nuclei, whose 0.05 electrons per formula unit belong to no atom.", "The remaining notes are on the crystal's structure and ground state.", "Learned potentials relaxed some other structures of this formula and put them higher, and DFT didn't calculate them, so one may still be lower."]}, "run_times": {"this_property": ["Our DFT code, r²SCAN+rVV10 single point with Bader charges (12 atoms, 288 k-points, spin-polarised): 59 s on 16 vCPUs (AMD EPYC)."]}}